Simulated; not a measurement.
{"formula": "LuFe4B", "space_group": "P6/mmm", "property": "magnetic ground state among collinear orders", "method": {"name": "r²SCAN", "program": "dft", "known_error": "On metals of V to Ni other than oxides and halides in our tests, it told rightly whether a magnet has a net moment or is an antiferromagnet in 82 of 96, made strong magnets' net moments 14% too large on average, and gave moments to 13 of 22 that have no magnetic order. Its competing phases and elements may have used one too. Put on one zero, their energies agreed within 0.13 meV per atom in nine of ten, but about one magnetic run in fifty ended in another state."}, "notes": ["The moments are spins alone, and a site's is that within a sphere whose radius is about 0.4 of its atom's shortest bond.", "A label such as Lu1 counts that element's sites, in the structure's order.", "Moments that are too large can reverse the polarisation's sign, as they do in iron.", "r²SCAN puts the magnetic metals Cr, Fe and Co too low in energy beside many of their compounds, so one that has been made can seem unstable, most of all where that element is among its competing phases.", "In our tests r²SCAN made most magnetic metals' net moments too large, a few by over half. A weak moment can be several times too large, and even a large one may not be real."], "caution": "Some of these results are doubtful; see the notes after them.", "structure": {"cell": {"a": 5.013, "c": 7.022}, "sites": [["Lu", "1a", 0, 0, 0], ["Lu", "1b", 0, 0, 0.5], ["Fe", "2c", "1/3", "2/3", 0], ["Fe", "6i", 0.5, 0, 0.2848], ["B", "2d", "1/3", "2/3", 0.5]], "relaxed_in": "r²SCAN", "starting_structure": "a calculated one from the Materials Project"}, "values": {"magnetic_order": "ferromagnetic", "kind_of_order_is_decided_in_this_method": true, "net_moment_μB_per_formula_unit": 8.39, "magnetisation_T": 1.28, "site_moments_μB": {"Lu1": -0.26, "Lu2": -0.24, "Fe1": 2.77, "Fe2": 2.22, "B": -0.19}, "spin_polarisation_at_fermi_level_percent": -6, "list_of_orders": [{"order": "parallel spins", "energy_meV_per_magnetic_atom": 0}, {"order": "spins opposed in none of the Fe1–Fe2 pairs at 2.47 Å, all of the Fe2–Fe2 pairs at 3.02 Å and none at 4.00 Å", "energy_meV_per_magnetic_atom": 27}, {"order": "spins opposed in half of the Fe1–Fe2 pairs at 2.47 Å, half of the Fe2–Fe2 pairs at 3.02 Å and all at 4.00 Å", "energy_meV_per_magnetic_atom": 144}, {"order": "spins opposed in all of the Fe1–Fe2 pairs at 2.47 Å, all of the Fe2–Fe2 pairs at 3.02 Å and none at 4.00 Å", "energy_meV_per_magnetic_atom": 281}]}, "measured": ["Measured: saturation moment per atom 0.87 μB (CeCo4B type, 4.2 K)."], "ground_state": {"method": "r²SCAN", "program": "dft", "energy_above_hull_meV_per_atom": 34}, "notes_on_the_results": {"notes": ["By their coarse meshes of k-points, the list's energies can be several meV off.", "The polarisation is averaged over about 0.1 eV, and is negative since it favours the minority spin.", "The opposed moments on Lu are too small to count in the order's name, and over 0.5 μB they would make it ferrimagnetic.", "This is the lowest state found from 18 collinear starts. The list's distances and energies, per Fe, are from rougher runs with fewer k-points, on the structure relaxed from parallel spins. With the two compared states relaxed and with the full k-points, the best other state lies 26 meV per Fe higher. The list leaves out further states, from +163 up."]}}